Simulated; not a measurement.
{"material": "amorphous SiO₂/largely crystalline HfO₂ with an oxide layer of 75% Yb and 25% Sr", "family": "dipole layers between amorphous silica and largely crystalline hafnia", "design": {"dopant": "Yb", "codopant": "Sr", "share": 25}, "added_cations_1e14_per_cm2": {"Sr": 1.81, "Yb": 5.44}, "method": "Learned potentials made this structure. NEP89 quenched the two films, and PET-MAD relaxed them, and then, with every mass set to 25 u, melted the middle of the stack at 5000 K, held it at 3200 K for 4.5 ps, cooled it to 1400 K in 9 ps and then to 100 K, and relaxed it. r²SCAN in VASP at 420 eV (PAW, Γ point, dipole correction) then relaxed it for up to 12 steps, towards 0.12 eV/Å. Atoms tagged 0 stayed where the potentials put them, and those tagged 2 moved as one body. A threshold shift is the vacuum step of a blank, which is the same stack with a layer of HfO₂, less this stack's. The learned potential is poor for open 4f shells, so it melted Lu in place of Yb, and only the DFT relaxation tells the two apart. There Yb is trivalent, with its 4f electrons held in the core, so their levels are left out of the gap. Our DFT code has no PAW file of Eu, Gd or Yb with 4f in the core, so VASP calculated these cells. The undoped ones are our DFT code's.", "check_against_measurements": "This method missed its check: for six elements, differences between mean shifts were 0.32 V off, where 0.25 was allowed and predicting no change gives 0.44. That supports a large change's direction, and not its size. The other quantities are unchecked. Measured with Sr alone, in other stacks: the most negative of five caps of unknown dose (Kirsch et al., Applied Physics Letters, 2008), whose shifts were 0.25 to 0.6 V in size (Sivasubramani et al., VLSI Symposium 2007). No measured shift was compared for Yb.", "limits": "There is no silicon channel, gate metal or fixed charge, and the layer was put at the interface by hand. The potentials have no explicit long-range electrostatics. PET-MAD's energies favour large dipoles more than r²SCAN's do, so it probably exaggerates differences between layers. The slab's free faces can set its gap. The melt's height is fixed by an assumed volume for each oxide, which the added thickness mostly repeats.", "note": "This is one small glass. Its step scatters from glass to glass by 0.6 to 1.2 V, depending on the layer, so only the mean of many is a prediction. A state's shares are of its weight inside VASP's PAW spheres, and another division would give other shares.", "zero_of_the_shifts": "The blank only adds HfO₂ to HfO₂, which should shift nothing, yet its vacuum step lies 0.26 ± 0.05 V from that of the stack with no layer, for an unknown cause. So the zero of these shifts is unsure by about that much, and those from the blank were mostly more negative than the measured ones.", "threshold_shift_of_all_cells_V": {"mean": -0.468, "standard_error": 0.078, "cells": 127, "mean_from_the_stack_with_no_layer": -0.205}, "r2SCAN": {"vacuum_step_hafnia_less_silica_eV": -0.088, "slab_gap_eV": 3.653, "highest_filled_state_shares": {"Si": 0.0, "O": 0.94, "Hf": 0.06, "Sr": 0.0, "Yb": 0.0}, "lowest_empty_state_shares": {"Si": 0.04, "O": 0.27, "Hf": 0.08, "Sr": 0.07, "Yb": 0.54}, "threshold_shift_V": -1.385, "largest_force_left_eV_per_angstrom": 0.185, "dopants": {"Sr": {"effective_coordination_number": 4.66, "oxygen_bond_angstrom": 2.516, "share_of_its_oxygens_on_Si": 0.6, "share_of_its_oxygens_on_Hf": 0.6}, "Yb": {"effective_coordination_number": 4.91, "oxygen_bond_angstrom": 2.169, "share_of_its_oxygens_on_Si": 0.41, "share_of_its_oxygens_on_Hf": 0.59}}, "Si_O_Si_bridges": 43, "oxygens_on_one_Si": 10, "O_O_bonds": 0}, "structure_from_the_learned_potentials": {"cell_angstrom": [10.5, 10.5, 29.0], "elements": "Si Si O O O O O Si O O Si O O O Si O O O Si O O Si Si O O O O Si O O O O Si O Si O Si O Si O O O O O Si O Si Si Si O O Si Si O O O O O O Si O O O O O Si O Si Si O Si O O O O Hf O Hf Hf Hf O O O O O O Hf Hf Hf O O O Hf Hf Hf O O O O O Hf O O O O Hf Hf O O Hf O Hf O O O Hf Hf O O O Hf Hf O O Hf O Hf Hf O Hf O Hf O O O O O O O O O O O O Sr Sr O O O O O O O Yb O O Yb O Yb Yb Yb Yb O", "tags": "0001110101000000110010010001101100011110110111111000000001011011000101102221221221121121121221121121222211112222121212121211112221221111111122221111111111111111111", "positions_angstrom": [[7.484, 8.54, 6.158], [7.099, 0.85, 6.146], [1.597, 6.34, 5.815], [5.488, 0.316, 12.131], [5.138, 4.666, 12.027], [8.057, 0.41, 11.658], [4.735, 9.194, 8.824], [4.464, 10.182, 13.325], [6.748, 2.186, 5.28], [0.09, 0.226, 11.788], [2.865, 2.581, 6.283], [6.34, 3.605, 7.39], [8.898, 7.745, 6.204], [1.711, 3.65, 5.846], [1.023, 4.974, 6.457], [5.766, 0.5, 7.046], [5.09, 8.733, 13.605], [7.601, 4.618, 12.413], [5.43, 6.338, 5.921], [4.28, 2.982, 5.642], [6.575, 2.528, 11.168], [6.027, 9.98, 8.296], [9.657, 0.68, 7.976], [9.646, 2.786, 11.257], [5.428, 6.012, 7.536], [2.886, 7.628, 7.772], [1.308, 4.886, 8.059], [3.578, 4.764, 11.509], [1.211, 6.355, 10.344], [9.919, 5.189, 6.265], [6.539, 0.328, 9.584], [7.98, 7.244, 18.018], [6.574, 5.019, 8.173], [10.076, 2.051, 8.771], [5.82, 3.424, 5.849], [1.455, 2.938, 10.063], [6.544, 0.904, 11.088], [9.533, 8.537, 13.871], [2.116, 7.387, 11.179], [6.456, 7.503, 5.492], [3.596, 1.673, 10.339], [9.87, 4.661, 9.586], [7.07, 8.876, 7.706], [1.136, 7.961, 12.361], [6.512, 4.146, 11.29], [6.588, 4.789, 9.793], [8.712, 5.289, 13.443], [9.983, 7.808, 12.499], [9.367, 10.124, 10.907], [3.097, 2.569, 7.882], [2.08, 8.963, 5.686], [1.762, 10.338, 6.516], [2.645, 7.499, 6.168], [8.332, 1.097, 7.166], [2.472, 10.2, 7.96], [7.482, 9.965, 5.346], [10.321, 6.966, 8.216], [2.606, 8.597, 10.205], [4.007, 6.961, 5.478], [0.442, 5.763, 9.102], [2.908, 10.361, 12.922], [2.395, 1.121, 5.762], [9.422, 10.198, 9.275], [3.603, 4.33, 9.93], [0.201, 0.15, 6.846], [9.241, 6.435, 7.094], [7.943, 5.784, 7.786], [10.338, 3.135, 9.899], [3.154, 8.936, 8.694], [9.258, 8.53, 11.232], [3.007, 2.862, 9.462], [5.884, 4.93, 5.193], [5.599, 4.167, 21.79], [5.602, 7.668, 21.784], [8.127, 0.674, 21.984], [8.913, 7.49, 19.88], [8.124, 7.672, 21.981], [4.343, 0.667, 23.367], [3.53, 0.835, 19.804], [9.592, 4.17, 23.379], [2.873, 7.664, 21.974], [9.898, 5.633, 19.535], [7.393, 2.517, 20.17], [0.352, 0.68, 21.786], [4.788, 2.79, 16.77], [7.676, 9.154, 19.928], [4.344, 4.165, 23.373], [3.638, 4.397, 16.477], [6.156, 6.099, 18.331], [5.633, 2.419, 23.747], [10.362, 6.213, 16.612], [0.348, 4.168, 21.796], [9.593, 7.671, 23.368], [0.882, 6.201, 18.305], [6.7, 9.406, 18.21], [3.193, 2.413, 23.802], [7.207, 8.739, 16.272], [5.265, 8.014, 18.662], [0.384, 9.422, 23.73], [8.031, 6.202, 14.601], [1.761, 9.418, 22.263], [0.351, 7.666, 21.786], [2.877, 0.67, 21.977], [3.194, 9.415, 23.788], [10.248, 9.024, 16.265], [8.932, 7.531, 16.076], [3.184, 4.129, 19.846], [2.621, 3.774, 12.352], [8.443, 5.926, 23.801], [9.596, 0.671, 23.371], [5.604, 0.678, 21.788], [1.757, 2.418, 22.276], [7.033, 4.298, 18.197], [5.632, 9.418, 23.735], [2.671, 0.534, 18.075], [7.009, 5.92, 22.273], [9.346, 1.387, 17.127], [8.124, 4.171, 21.993], [4.513, 2.686, 19.57], [3.194, 5.92, 23.799], [3.539, 7.572, 19.73], [7.011, 9.422, 22.271], [2.136, 2.404, 20.204], [5.182, 5.758, 16.622], [1.26, 9.486, 17.697], [7.411, 5.963, 20.171], [4.342, 7.665, 23.363], [1.756, 5.915, 22.275], [8.446, 9.421, 23.799], [8.466, 4.078, 19.58], [0.383, 5.922, 23.747], [7.009, 2.421, 22.278], [5.282, 0.255, 18.756], [3.096, 5.283, 14.795], [7.512, 0.742, 17.418], [4.569, 5.673, 19.513], [9.379, 3.079, 18.08], [2.115, 6.016, 20.186], [9.339, 0.972, 15.043], [0.96, 1.893, 13.601], [8.445, 2.42, 23.807], [5.632, 5.919, 23.739], [0.385, 2.417, 23.75], [2.873, 4.166, 21.99], [5.206, 6.499, 14.231], [7.128, 10.202, 14.529], [10.459, 0.356, 18.251], [0.045, 8.068, 18.853], [2.346, 4.634, 18.024], [3.283, 6.389, 11.748], [9.654, 6.237, 12.506], [9.686, 4.088, 13.973], [2.017, 10.051, 15.846], [0.565, 10.105, 14.413], [4.826, 0.606, 14.629], [2.423, 7.644, 18.057], [1.494, 3.98, 14.171], [2.322, 2.924, 15.746], [3.423, 1.189, 16.143], [9.46, 2.103, 13.137], [6.185, 2.262, 18.372], [2.033, 1.407, 11.792], [2.733, 9.405, 20.163]]}, "structure_after_r2SCAN": {"cell_angstrom": [10.5, 10.5, 29.0], "elements": "Si Si O O O O O Si O O Si O O O Si O O O Si O O Si Si O O O O Si O O O O Si O Si O Si O Si O O O O O Si O Si Si Si O O Si Si O O O O O O Si O O O O O Si O Si Si O Si O O O O Hf O Hf Hf Hf O O O O O O Hf Hf Hf O O O Hf Hf Hf O O O O O Hf O O O O Hf Hf O O Hf O Hf O O O Hf Hf O O O Hf Hf O O Hf O Hf Hf O Hf O Hf O O O O O O O O O O O O Sr Sr O O O O O O O Yb O O Yb O Yb Yb Yb Yb O", "tags": "0001110101000000110010010001101100011110110111111000000001011011000101102221221221121121121221121121222211112222121212121211112221221111111122221111111111111111111", "positions_angstrom": [[7.484, 8.54, 6.158], [7.099, 0.85, 6.146], [1.597, 6.34, 5.815], [5.616, 0.224, 12.019], [5.249, 4.564, 11.982], [8.2, 0.271, 11.608], [4.735, 9.194, 8.824], [4.725, 9.932, 13.194], [6.748, 2.186, 5.28], [0.267, 0.121, 11.692], [2.865, 2.581, 6.283], [6.34, 3.605, 7.39], [8.898, 7.745, 6.204], [1.711, 3.65, 5.846], [1.023, 4.974, 6.457], [5.766, 0.5, 7.046], [5.367, 8.476, 13.308], [7.721, 4.579, 12.352], [5.43, 6.338, 5.921], [4.28, 2.982, 5.642], [6.731, 2.454, 11.148], [6.027, 9.98, 8.296], [9.657, 0.68, 7.976], [9.655, 2.679, 11.26], [5.428, 6.012, 7.536], [2.886, 7.628, 7.772], [1.308, 4.886, 8.059], [3.688, 4.715, 11.484], [1.299, 6.389, 10.294], [9.919, 5.189, 6.265], [6.649, 0.307, 9.532], [8.395, 6.848, 17.801], [6.574, 5.019, 8.173], [10.076, 2.051, 8.771], [5.82, 3.424, 5.849], [1.512, 2.831, 10.079], [6.705, 0.837, 11.047], [9.632, 8.36, 13.777], [2.239, 7.351, 11.165], [6.456, 7.503, 5.492], [3.73, 1.656, 10.278], [9.953, 4.634, 9.668], [7.07, 8.876, 7.706], [1.27, 7.894, 12.384], [6.633, 4.066, 11.257], [6.641, 4.744, 9.773], [8.94, 5.101, 13.326], [10.11, 7.654, 12.414], [9.512, 10.019, 10.854], [3.097, 2.569, 7.882], [2.08, 8.963, 5.686], [1.762, 10.338, 6.516], [2.645, 7.499, 6.168], [8.332, 1.097, 7.166], [2.472, 10.2, 7.96], [7.482, 9.965, 5.346], [10.321, 6.966, 8.216], [2.654, 8.61, 10.217], [4.007, 6.961, 5.478], [0.46, 5.764, 9.116], [3.141, 10.166, 12.877], [2.395, 1.121, 5.762], [9.495, 10.142, 9.23], [3.647, 4.316, 9.892], [0.201, 0.15, 6.846], [9.241, 6.435, 7.094], [7.943, 5.784, 7.786], [10.393, 3.081, 9.944], [3.154, 8.936, 8.694], [9.435, 8.411, 11.141], [3.055, 2.842, 9.461], [5.884, 4.93, 5.193], [6.001, 3.738, 21.506], [6.003, 7.238, 21.499], [8.529, 0.244, 21.7], [9.346, 7.074, 19.646], [8.526, 7.242, 21.697], [4.744, 0.238, 23.083], [3.948, 0.428, 19.58], [9.994, 3.74, 23.095], [3.274, 7.235, 21.69], [10.302, 5.229, 19.243], [7.796, 2.106, 19.903], [0.754, 0.251, 21.502], [5.225, 2.437, 16.5], [8.083, 8.726, 19.704], [4.746, 3.736, 23.089], [4.084, 4.057, 16.269], [6.582, 5.687, 18.125], [6.034, 1.99, 23.463], [10.805, 5.838, 16.304], [0.75, 3.738, 21.512], [9.995, 7.241, 23.084], [1.294, 5.797, 18.029], [7.071, 9.014, 18.02], [3.595, 1.984, 23.518], [7.547, 8.365, 16.099], [5.677, 7.594, 18.459], [0.786, 8.993, 23.446], [8.322, 5.99, 14.524], [2.163, 8.989, 21.979], [0.752, 7.237, 21.502], [3.278, 0.241, 21.693], [3.596, 8.986, 23.504], [10.656, 8.661, 16.07], [9.308, 7.191, 15.951], [3.578, 3.708, 19.592], [2.727, 3.723, 12.3], [8.845, 5.496, 23.517], [9.998, 0.242, 23.087], [6.005, 0.248, 21.504], [2.159, 1.988, 21.992], [7.482, 3.9, 17.96], [6.034, 8.989, 23.451], [3.073, 0.137, 17.873], [7.411, 5.49, 21.988], [9.776, 0.94, 17.011], [8.526, 3.741, 21.709], [4.901, 2.272, 19.293], [3.596, 5.491, 23.515], [3.943, 7.141, 19.474], [7.413, 8.993, 21.987], [2.546, 1.989, 19.943], [5.634, 5.381, 16.417], [1.699, 9.082, 17.506], [7.839, 5.549, 19.921], [4.743, 7.235, 23.078], [2.158, 5.485, 21.991], [8.847, 8.992, 23.515], [8.887, 3.669, 19.359], [0.785, 5.493, 23.463], [7.41, 1.992, 21.994], [5.665, -0.14, 18.504], [3.443, 5.042, 14.694], [7.939, 0.326, 17.263], [4.968, 5.24, 19.241], [9.826, 2.652, 17.888], [2.514, 5.596, 19.918], [9.716, 0.641, 14.94], [1.217, 1.782, 13.507], [8.847, 1.991, 23.522], [6.034, 5.49, 23.455], [0.786, 1.988, 23.466], [3.275, 3.737, 21.706], [5.562, 6.302, 14.151], [7.484, 9.846, 14.368], [10.9, -0.096, 18.115], [0.45, 7.638, 18.579], [2.754, 4.245, 17.783], [3.401, 6.342, 11.691], [9.865, 6.07, 12.384], [9.889, 3.896, 13.857], [2.372, 9.737, 15.66], [0.894, 9.768, 14.27], [5.178, 0.232, 14.54], [2.84, 7.225, 17.799], [1.732, 3.836, 14.192], [2.725, 2.639, 15.559], [3.777, 0.872, 15.99], [9.732, 1.889, 13.127], [6.588, 1.881, 18.111], [2.262, 1.247, 11.767], [3.122, 8.974, 19.885]]}, "run_times": ["melt and quench of 2 cells with the learned potential PET-MAD, 64 runs (163 atoms): 2,283 to 5,986 s each on 4 vCPUs (AMD EPYC, Intel Xeon).", "r²SCAN relaxation in VASP, 127 runs (163 atoms): 1,312 to 5,011 s each on 16 vCPUs (AMD EPYC, Intel Xeon).", "HSE06 single point in VASP, 4 runs (163 atoms): 970 to 1,998 s each on 16 vCPUs (AMD EPYC)."]}